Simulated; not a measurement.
{"formula": "Na5YbNbP4", "space_group": "Cc", "property": "electric field gradients and quadrupole couplings", "method": {"name": "r²SCAN", "program": "dft", "known_error": "In our tests on 74 crystals, 83 quadrupole couplings of various elements lay typically 10% from the measured ones, and within 25% four times in five, though small ones can be far off."}, "notes": ["The gradients are for atoms at rest. Vzz is the tensor's principal value of largest size. A coupling is the size of eQVzz/h, for the isotope's tabulated quadrupole moment Q (Stone, IAEA, INDC(NDS)-0833, 2021). A site's number counts its element's sites in the structure's order.", "Spin–orbit coupling is left out, which can move the gradients at and beside Yb. In our tests it moved some heavy elements' by next to nothing, and Bi's in Bi₂Se₃ by over half.", "The remaining notes are on the crystal's structure and ground state.", "r²SCAN binds trivalent Yb too weakly, by about 0.6 eV for each Yb atom beyond its usual error, and divalent YbCl₂ by 0.4, in our tests against measurement.", "r²SCAN puts ytterbium's filled 4f states too high, so the real gap may be much wider than r²SCAN's.", "With spin–orbit coupling a gap in r²SCAN is usually too narrow, so it needn't be nearer the real one than the gap without."], "caution": "Some of these results are doubtful; see the notes after them.", "structure": {"cell": {"a": 9.174, "b": 15.996, "c": 7.124, "beta": 92.69}, "sites": [["Na", "4a", 0, 0.034, 0], ["Na", "4a", 0.0097, 0.3595, 0.333], ["Na", "4a", 0.2256, 0.4307, 0.7934], ["Na", "4a", 0.2895, 0.0697, 0.3531], ["Na", "4a", 0.3006, 0.2649, 0.4969], ["Yb", "4a", 0.2067, 0.2364, 0.0073], ["Nb", "4a", 0.0057, 0.1662, 0.6087], ["P", "4a", -0.0014, 0.3071, 0.7242], ["P", "4a", 0.0154, 0.1729, 0.2737], ["P", "4a", 0.2165, 0.0995, 0.7452], ["P", "4a", 0.2832, 0.3999, 0.189]], "relaxed_in": "r²SCAN", "starting_structure": "a guess, made by putting other elements into another crystal's structure, and relaxing or resizing it with learned potentials"}, "values": {"sites": {"Na1": {"Vzz_1e21_V_per_m2": -0.61, "asymmetry": 0.4, "Vzz_axis": "at 28° to its shortest bond (to P)", "isotope": "23Na", "quadrupole_coupling_size_MHz": 1.54, "highest_NQR_line_MHz": 0.789}, "Na2": {"Vzz_1e21_V_per_m2": -0.92, "asymmetry": 0.87, "Vzz_axis": "at 32° to its shortest bond (to P)", "isotope": "23Na", "quadrupole_coupling_size_MHz": 2.32, "highest_NQR_line_MHz": 1.3}, "Na3": {"Vzz_1e21_V_per_m2": 0.9, "asymmetry": 0.92, "Vzz_axis": "at 81° to its shortest bond (to P)", "isotope": "23Na", "quadrupole_coupling_size_MHz": 2.27, "highest_NQR_line_MHz": 1.28}, "Na4": {"Vzz_1e21_V_per_m2": 0.75, "asymmetry": 0.57, "Vzz_axis": "at 88° to its shortest bond (to P)", "isotope": "23Na", "quadrupole_coupling_size_MHz": 1.88, "highest_NQR_line_MHz": 0.989}, "Na5": {"Vzz_1e21_V_per_m2": 0.52, "asymmetry": 0.5, "Vzz_axis": "at 87° to its shortest bond (to P)", "isotope": "23Na", "quadrupole_coupling_size_MHz": 1.32, "highest_NQR_line_MHz": 0.685}, "Yb": {"Vzz_1e21_V_per_m2": null}, "Nb": {"Vzz_1e21_V_per_m2": -2.89, "asymmetry": 0.61, "isotope": "93Nb", "quadrupole_coupling_size_MHz": 22.3, "highest_NQR_line_MHz": 3.61}, "P1": {"Vzz_1e21_V_per_m2": -2.2, "asymmetry": 0.46}, "P2": {"Vzz_1e21_V_per_m2": -3.76, "asymmetry": 0.41}, "P3": {"Vzz_1e21_V_per_m2": -2.66, "asymmetry": 0.37}, "P4": {"Vzz_1e21_V_per_m2": -2.75, "asymmetry": 0.35}}}, "ground_state": {"method": "r²SCAN", "program": "dft", "energy_above_hull_meV_per_atom": 8, "magnetic_order": "none"}, "notes_on_the_results": {"notes": ["In 10²¹ V/m², Vzz comes out as −10.3 (asymmetry 0.35) at Yb. That isn't given as a value, since the f shell may be partly filled, and this calculation can't be relied on for which of its orbitals are filled.", "Where the asymmetry is near 1, Vzz's sign and axis say little.", "The remaining notes are on the crystal's structure and ground state.", "Spin–orbit coupling takes the ground state's density of states at the Fermi level from 0.00 to 0.84 per eV per atom."]}, "run_times": {"this_property": ["r²SCAN single point with electric field gradients (22 atoms, 80 k-points): 55 s on 16 vCPUs (Intel Xeon)."]}}